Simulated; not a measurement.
{"formula": "SrLa2InN", "space_group": "P4/mmm", "property": "electric field gradients and quadrupole couplings", "method": {"name": "r²SCAN+rVV10", "program": "dft", "known_error": "In our tests on 74 crystals, 83 quadrupole couplings of various elements lay typically 10% from the measured ones, and within 25% four times in five, though small ones can be far off."}, "notes": ["The gradients are for atoms at rest. Vzz is the tensor's principal value of largest size. A coupling is the size of eQVzz/h, for the isotope's tabulated quadrupole moment Q (Stone, IAEA, INDC(NDS)-0833, 2021).", "Spin–orbit coupling is left out, which can move the gradients at and beside In. In our tests it moved some heavy elements' by next to nothing, and Bi's in Bi₂Se₃ by over half."], "caution": "Some of these results are doubtful; see the notes after them.", "values": {"sites": {"Sr": {"Vzz_1e21_V_per_m2": -10.7, "asymmetry": 0.0, "isotope": "87Sr", "quadrupole_coupling_size_MHz": 79.0, "highest_NQR_line_MHz": 13.2}, "La": {"Vzz_1e21_V_per_m2": -26.9, "asymmetry": 0.11, "isotope": "139La", "quadrupole_coupling_size_MHz": 134, "highest_NQR_line_MHz": 28.7}, "In": {"Vzz_1e21_V_per_m2": 2.73, "asymmetry": 0.0, "Vzz_axis": "along c", "isotope": "115In", "quadrupole_coupling_size_MHz": 51.0, "highest_NQR_line_MHz": 8.51}, "N": {"Vzz_1e21_V_per_m2": 1.54, "asymmetry": 0.0, "isotope": "14N", "quadrupole_coupling_size_MHz": 0.763, "highest_NQR_line_MHz": 0.572}}}, "structure": {"cell": {"a": 5.116, "c": 5.222}, "sites": [["Sr", "1a", 0, 0, 0], ["La", "2e", 0, 0.5, 0.5], ["In", "1c", 0.5, 0.5, 0], ["N", "1b", 0, 0, 0.5]], "relaxed_in": "r²SCAN+rVV10", "starting_structure": "a calculated one from the Alexandria database"}, "ground_state": {"method": "r²SCAN+rVV10", "program": "dft", "energy_above_hull_meV_per_atom": 23, "magnetic_order": "none"}, "notes_on_the_results": {"notes": ["At In, a coarser mesh of k-points changes the gradient by 6%.", "By Löwdin's projections, In's p orbital along the axis of Vzz holds 0.80 electrons, and the two across it 0.88 each on average. These counts move charge from anions to cations, so they compare only between sites with like neighbours, and to about 0.03 electron. In our tests an imbalance of under 0.2 electron followed the gradient poorly.", "At Sr, La and N, a coarser mesh of k-points may change the gradient by up to a quarter, or by 0.04 × 10²¹ V/m² where it is small."]}, "run_times": {"this_property": ["r²SCAN+rVV10 single point with electric field gradients (5 atoms, 2,816 k-points): 11 s on 16 vCPUs (AMD EPYC).", "r²SCAN+rVV10 single point with electric field gradients (5 atoms, 1,296 k-points): 15 s on 4 vCPUs (AMD EPYC).", "r²SCAN+rVV10 single point (5 atoms, 640 k-points): 14 s on 4 vCPUs (AMD EPYC).", "Together these used 4.9 vCPU-minutes."]}}